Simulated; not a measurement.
{"formula": "Ag2O3", "space_group": "Fdd2", "property": "point defect", "of": {"defect": "Tm on Ag's site"}, "method": {"name": "HSE06 supercell at one k-point, with the atoms held where r²SCAN left them after a search in PBEsol, and corrected for its size, with the 4f electrons of Tm held in the core, as many as Tm³⁺ has", "program": "VASP 6.6.1, with our DFT code for the band gap and the permittivities, and pydefect 0.10.1 for the correction", "known_error": "This sort of defect wasn't checked systematically, but donors' levels deeper than 0.1 eV were 0.3 eV from measured ones on average, and anion vacancies' 0.5 eV; any level at which the 4f shell of Tm gains or loses an electron is missing, and so is any charge that needs one."}, "notes": ["Charges from +2 to −2 were calculated, in a supercell of 80 atoms whose images lie 10.5 Å apart. There, at one mean-value k-point, away from Γ, VASP relaxed 15 defect structures with PBEsol, and then, with r²SCAN, the best at each charge that the defect held. A relaxation stops, often at its first step in the second functional, once it is predicted to gain under 4 meV more in the first or 8 meV in the second, and that gain is counted. One that runs out of steps may have up to 50 meV left. The size correction (after Kumagai and Oba) uses a static permittivity of 9.2 to 15.6 by axis.", "The 4f electrons of Tm are held in the core, so any band edge, level or trapping that they would bring is left out.", "An electron that might trap itself beside it wasn't sought. This Tm has no valence electron left to give once the defect's charge is 0, so at +2 the further holes are on the host's atoms. Only the nearest neighbours are listed, so longer bonds may be left out.", "The remaining notes are on the crystal's structure and ground state.", "In our tests on oxides and fluorides of Cu or Ag that is beyond divalent, the gap in r²SCAN was typically 45 to 65% narrower than HSE06's, which may itself be too wide."], "structure": {"cell": {"a": 10.495, "b": 12.902, "c": 3.695}, "sites": [["Ag", "16b", 0.1175, 0.2035, 0], ["O", "8a", 0, 0, 0.0864], ["O", "16b", 0.0173, 0.3323, 0.1199]], "relaxed_in": "r²SCAN", "starting_structure": "a measured one from the Crystallography Open Database"}, "values": {"host_band_gap_eV": 1.75, "stable_charges": [2, 0], "further_charges_may_be_stable": true, "transition_levels": [{"charges": "+2/0", "above_valence_band_eV": 0.94, "below_conduction_band_eV": 0.81}]}, "ground_state": {"method": "r²SCAN", "program": "our DFT code", "energy_above_hull_meV_per_atom": 86, "magnetic_order": "none"}, "notes_on_the_results": {"notes": ["VASP then ran HSE06 on three of the defect's structures and on the perfect cell, with the atoms held. Those are the states that were stable in r²SCAN or might become so, and the hybrid hasn't tested any other charge. The valence-band top is the perfect cell's highest level, moved by r²SCAN's step from its k-point to the true top, and the gap of 1.8 eV is HSE06's by our DFT code.", "As the Fermi level rises through the gap, the defect's charge goes from +2 to 0. (+2/0) lies 0.94 eV above the valence-band top and 0.81 eV below the conduction-band bottom. It takes more than one electron at once, but there the charge +1 lies 0.01 eV higher, so near that a negative U isn't shown. No negative state was found to be stable in the gap.", "Counting from the valence-band top, the study from r²SCAN's energies, in the same gap, has (+2/+1) at 0.74 eV; (+1/0) at 0.96 eV.", "At a charge of 0, it has 6 O at 2.14 to 2.32 Å, where Ag had 4 O at 1.96 to 2.05 Å, and lies 0.5 Å off the site. At a charge of +2, it has 6 O at 2.13 to 2.29 Å, where Ag had 4 O at 1.96 to 2.05 Å, and lies 0.9 Å off the site, and one O atom has moved 1.0 Å off its site, and two O have formed a bond of 1.46 Å."]}, "run_times": {"this_property": ["Our DFT code, r²SCAN single point (10 atoms, 81 k-points): 11 s on 4 vCPUs (AMD EPYC).", "Our DFT code, HSE06 single point with band energies (10 atoms, 192 k-points, bands at 5 k-points): 1.9 min on 16 vCPUs (AMD EPYC).", "Our DFT code, r²SCAN single point with band energies (10 atoms, 192 k-points, bands at 4 k-points): 13 s on 4 vCPUs (AMD EPYC).", "Our DFT code, r²SCAN DFPT Γ-point phonons, permittivity and Born charges with their ground state (10 atoms, 192 k-points, further k-points of its own for the field's response): 2.8 min on 4 vCPUs (Intel Xeon Platinum 8488C).", "pydefect, finite-size charge corrections, 16 runs: 2 to 4 s each on 4 vCPUs, summing to 36 s.", "Its runs, timed or not, include those on the perfect crystal, and the semilocal search for the defect's structures."]}}